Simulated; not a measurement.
{"step": "Zn(C2H5)2F* + WOF3* → WO(C2H5)F3* + Zn(C2H5)F*", "face": "W(110)", "about": "Part of a network of reactions for the thermal atomic layer deposition of W on itself. The slab was cut from the crystal at rev-vdW-DF2's lattice (a = 3.172 Å), and is 6.7 Å thick, with its lowest 50% of atoms held. In rev-vdW-DF2's tests of this slab with Cl, CO and an adatom, a finer k-mesh than the energies' moved an energy of adsorption by up to 0.04 eV (2.1%), a wider cell (where the site was the same) by 0.010 eV (0.5%), and more held layers by 0.02 eV (0.8%), where the percentages are of those energies' mean size.", "method": "Plane-wave PAW DFT in our DFT code. rev-vdW-DF2 made the structures and vibrations, from starts that learned potentials proposed, and r²SCAN+rVV10, optB88-vdW and RPBE are single points on those structures. optB88-vdW is close kin to rev-vdW-DF2, so their agreement shows little, and RPBE has no dispersion, so it binds large fragments too weakly. A star marks what is adsorbed. Each fragment is alone in its cell on a clean face, where a film that grows is crowded and rough. Energies are electronic, with no zero-point energy unless they say so. The slab is W100, with its lowest 50 atoms held, in a cell of 1.78 nm² by 25 Å, with a dipole correction. Its k-mesh is 2×2 shifted for structures and 3×3 shifted for energies, which are extrapolated from a Gaussian smearing of 0.2 eV. Each energy had a search for lower electronic states. rev-vdW-DF2's also tested for a magnet, and the other methods have spin only where it found one. Wavenumbers are with the slab held still, so by the reduced mass the stretch of a bond to one of its atoms is too low, by up to about half where that atom is much the lighter. Reactants and products are each at their lowest found, and apart, from runs that aren't among those timed here. Atoms count as bonded within 1.22 times the sum of their covalent radii plus 0.1 Å, and hollows of different stacking aren't told apart.", "search": "The learned potential PET-MAD began 36 scans and 80 guesses with the bonds half made, and refined the lowest. Another learned potential climbed from 32 copies of the lowest tops. DFT tried 4 of the lowest paths, and a lower one may exist. Moves between sites and conformers are taken to be faster than the step. One calculator jumped between all these structures, which is the likely cause of any warning on its trajectory's energy.", "known_errors": ["Against 15 barriers of small molecules on Ru, Rh, Ir and NiAl, derived from measurements (three are those of functionals that match molecular beams, one of them RPBE), the mean absolute error was 0.41 eV (46% of the mean size) in rev-vdW-DF2, 0.50 (55%) in r²SCAN+rVV10, 0.35 (39%) in optB88-vdW and 0.16 (18%) in RPBE. On average rev-vdW-DF2 put the 7 from the gas 0.56 eV (77%) too low, the 5 splittings on the surface 0.29 eV (31%) too low and the 3 recombinations 0.28 eV (22%) too high. In rev-vdW-DF2, 29 differences between them of over 0.2 eV (0.87 on average) were 58% off, and 86% had the right sign. So rev-vdW-DF2 missed our pass mark (0.2 eV and 25%, with differences under 50% off and 85% right in sign). RPBE met it. Trends between faces are barely tested. No measured case had a halogen, a precursor or a large ligand, or was on Mo or a silicide.", "In all 26 whole reactions that were checked against tabulated enthalpies (of metal halides, carbonyls and RuO₄), all four methods put the way from the gaseous precursor to the film too far uphill, by a mean 1.6 to 1.9 eV a molecule (47% to 57% of the mean size). Their spread doesn't show this error, and how it's shared among the steps is unknown.", "A random 162 steps were searched again on PET-MAD alone, about three times as hard and from another seed. In rev-vdW-DF2 its top was over 0.1 eV lower (about 14% of a typical barrier) in 24, and that much higher in 11. Only 10 of the lower ones were converged saddles that lead to the products, and those were at most 0.5 eV lower.", "As a test of the program alone, VASP made r²SCAN+rVV10 single points on the same structures for 1099 steps of smaller fragments without spin. Its barriers differed from our DFT code's by a mean 0.004 eV (0.6% of their mean size), and by at most 0.03."], "outcome": "On the lowest proposed path DFT couldn't converge this step's saddle, so the barrier is only an estimate, which may be too high or too low. The top is no stationary point: DFT relaxed it with its reacting coordinates held where PET-MAD's path was highest, and with springs on any other bond within the adsorbate that was about to part. ", "reaction_energy_eV": {"rev-vdW-DF2": 0.12, "r²SCAN+rVV10": 0.13, "optB88-vdW": 0.15, "RPBE": 0.19, "range": "0.07 eV, 47% of their mean size (0.03 eV without RPBE)", "signs": "agree"}, "in_rev-vdW-DF2": {"apart": {"Zn(C2H5)2F*": "Zn to 3 W; C to 1 W; H to 1 W; F to 1 W", "WOF3*": "W to 4 W; F to 1 W (×2); O to 1 W", "WO(C2H5)F3*": "W to 4 W; C to 1 W; H to 1 W; F to 1 W (×2); O to 3 W", "Zn(C2H5)F*": "Zn to 3 W; F to 1 W"}, "at_the_top": {"bonds_to_the_slab_Å": {"Zn1–W(s)": [2.67, 2.93, 3.0], "C2–W(s)": [2.39, 2.6], "H4–W(s)": [1.93], "F16–W(s)": [2.0], "W17–W(s)": [2.57, 2.64, 3.33, 3.39], "F19–W(s)": [2.04], "O21–W(s)": [2.06, 2.08, 2.19]}, "own_bonds_Å": {"C2–H4": 1.2, "C2–C5": 1.55, "Zn1–C9": 1.98, "C9–C12": 1.53, "Zn1–F16": 2.18, "C2–W17": 2.59, "W17–F18": 1.89, "W17–F19": 2.23, "W17–F20": 1.9, "W17–O21": 2.22}, "bader_charge_e": -2.33, "bader_charges_e": {"Zn1": 0.45, "C2": -0.41, "C5": 0.02, "C9": -0.25, "C12": 0.04, "F16": -0.7, "W17": 1.63, "F18": -0.61, "F19": -0.7, "F20": -0.63, "O21": -1.15}, "work_function_eV": {"clean": 5.04, "with_it": 5.12}, "d_band_centre_of_the_bonded_atoms_when_clean_eV": 0.01, "largest_move_of_a_slab_atom_Å": 0.19, "wavenumbers_cm-1": "79i 10 38 43 56 71 80 86 94 100 116 125 132 160 174 178 199 217 220 240 243 244 299 312 363 413 437 445 458 490 518 581 587 608 619 891 900 926 948 986 998 1116 1123 1204 1211 1361 1367 1406 1416 1432 1443 1444 1499 1923 2916 2931 2942 2943 2979 2981 2987 3011 3033", "structure_Å": "Zn1 0.00 0.00 2.32; C2 3.87 -1.51 2.12; H3 4.05 -2.50 2.56; H4 2.71 -1.74 1.89; C5 3.70 -0.46 3.25; H6 4.60 -0.34 3.87; H7 2.90 -0.80 3.93; H8 3.43 0.53 2.86; C9 -0.20 -0.33 4.26; H10 0.29 -1.30 4.47; H11 -1.28 -0.47 4.44; C12 0.38 0.80 5.11; H13 1.45 0.97 4.90; H14 -0.14 1.75 4.94; H15 0.30 0.57 6.19; F16 1.45 1.63 2.17; W17 6.44 -1.25 2.21; F18 7.46 -2.20 3.47; F19 5.88 -3.40 2.14; F20 7.04 0.28 3.15; O21 5.44 0.48 1.25; W(s) -0.44 -1.27 0.02; W(s) -1.34 1.33 0.00; W(s) 1.43 1.39 0.18; W(s) 2.28 -1.25 0.07; W(s) 4.97 -1.26 0.01; W(s) 7.87 -1.26 0.06; W(s) 6.91 1.33 0.05; W(s) 5.98 -3.82 0.14; W(s) 4.11 1.43 -0.02"}}, "notes": ["Whatever has over nine atoms other than H is in a wider cell than the rest. Each energy is taken against its own cell's clean slab."], "run_times": ["a search for a fragment's poses with the learned potential PET-MAD (116 atoms): 1,163 s on 16 vCPUs (AMD EPYC).", "a search for a step's saddles with the learned potential PET-MAD (121 atoms): 4,832 s on 16 vCPUs (AMD EPYC).", "rev-vdW-DF2 search for a saddle and its ends in our DFT code, with the learned potential PET-MAD choosing the steps (121 atoms): 6,832 s on 16 vCPUs (AMD EPYC).", "rev-vdW-DF2 relaxation of a slab in our DFT code (100 atoms): 89 s on 16 vCPUs (AMD EPYC).", "rev-vdW-DF2 single point on a slab in our DFT code, with a search for lower electronic states, 2 runs (100 atoms): 66 to 1,211 s each on 16 vCPUs (AMD EPYC, Intel Xeon).", "r²SCAN+rVV10 single point on a slab in our DFT code, with a search for lower electronic states, 2 runs (100 to 121 atoms): 385 to 575 s each on 16 vCPUs (AMD EPYC).", "optB88-vdW single point on a slab in our DFT code, with a search for lower electronic states, 2 runs (100 to 121 atoms): 130 to 145 s each on 16 vCPUs (AMD EPYC).", "RPBE single point on a slab in our DFT code, with a search for lower electronic states, 2 runs (100 to 121 atoms): 159 to 345 s each on 16 vCPUs (Intel Xeon).", "searches for saddles and their ends with a learned potential, and not DFT (121 atoms): 26 s on one shared H100.", "a run of our DFT code that needed more memory (121 atoms): 5,422 s on 16 vCPUs (Intel Xeon).", "rev-vdW-DF2 single point on a slab in our DFT code, with a search for lower electronic states (121 atoms): 816 s on 32 vCPUs (Intel Xeon).", "rev-vdW-DF2 force constants of an adsorbate by finite differences in our DFT code, 4 runs (121 atoms): 1,450 to 1,875 s each on 16 vCPUs (AMD EPYC, Intel Xeon)."]}